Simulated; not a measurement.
{"formula": "La2SeCl2", "space_group": "R-3m", "property": "optical response and colour of a metal", "method": {"name": "r²SCAN+rVV10", "program": "dft", "known_error": "In our tests on 21 metals, its reflectance near 633 nm missed the measured one by 4 percentage points in the median, but by 19 to 28 in copper, TiN and AuAl₂, and in an earlier test by 38 in VN."}, "notes": ["The spectrum is that of independent particles, without local fields or spin–orbit coupling. The free electrons' damping isn't calculated, but taken as 0.1 eV. The transitions between bands are smeared by 0.1 eV, and their lifetimes, which would smooth peaks and dips, are left out.", "A reflectance is a flat surface's at normal incidence, and the colour is that of its mirror reflection in daylight. They and ε are means over polarisations. The film is free-standing and has that mean ε, and the sunlight is AM1.5G. The sphere is far smaller than the wavelength, and a value for a range is a mean over photon energy. The dip is the lowest clear local minimum from 390 to 750 nm, and its place is only rough.", "Local fields would change ε most for light polarised perpendicular to its layers. r²SCAN+rVV10 misplaces the f levels of La, so the transitions from or to them are unreliable.", "The lowest plasmon is taken as the first energy at which ε₁ rises through zero with an ε₂ under 2, or under 5 if that zero is sharp. The strongest peak of energy loss can lie far higher. Over 8 eV ε₁ often grazes zero, so the plasmon can be many eV wide, and another zero could have counted. Its energy hasn't been tested against measurement."], "values": {"unscreened_plasma_energy_of_free_electrons_eV": 3.3, "least_unscreened_plasma_energy_over_polarisations_eV": 0.24, "polarisation_of_plasmon_and_onset": "across c", "lowest_plasmon_eV": 9.75, "interband_onset_eV": null, "reflectance_percent": {"450 nm": 26, "550 nm": 31, "633 nm": 31, "650 nm": 29}, "permittivity_at_633_nm": {"ε1": 1.2, "ε2": 7.6}, "dip_in_reflectance": {"wavelength_nm": 660, "reflectance_percent": 29}, "interband_ε2": {"0.5 eV": 5.2, "0.75 eV": 1.8, "1 eV": 1.1, "1.25 eV": 3.0, "1.5 eV": 4.8, "2 eV": 7.3, "3 eV": 3.3, "5 eV": 1.1}, "colour_CIELAB": {"L*": 62, "a*": 3, "b*": 7, "C*": 8}, "sunlight_absorbed_by_an_opaque_piece_percent": 56, "daylight_through_a_10_nm_film_percent": 61, "width_of_hyperbolic_range_eV": 1.19, "absorption_of_a_small_sphere_in_water_um2_per_um3": {"400 to 700 nm": 31, "700 to 1350 nm": 21}, "mean_interband_ε2_from_800_to_2500_nm": 2.7}, "structure": {"cell": {"a": 4.229, "c": 28.15}, "sites": [["La", "6c", 0, 0, 0.3931], ["Se", "3a", 0, 0, 0], ["Cl", "6c", 0, 0, 0.2148]], "relaxed_in": "r²SCAN+rVV10", "starting_structure": "a calculated one from the Open Quantum Materials Database"}, "ground_state": {"method": "r²SCAN+rVV10", "program": "dft", "energy_above_hull_meV_per_atom": 35, "magnetic_order": "none"}, "notes_on_the_results": {"notes": ["The free electrons' plasma energy is 3.30 eV (4.0 across c and 0.2 along c). The plasmon is given for light polarised across c, where the crystal conducts best. That polarisation's ε₁ first rises through zero at 1.80 eV, but with an ε₂ of 2.9 that is too damped to count as a plasmon. With such a loss a zero counts only if its width is under a fifth of its energy, and this one's width is 0.65 eV. The lowest zero that is sharp, or has little loss, is the plasmon at 9.75 eV. By axis, the lowest plasmons are: none under 8 eV (a zero at 1.80 eV is too damped) across c and 3.60 eV (a zero at 2.25 eV is too damped) along c.", "Up to 8 eV, the mean ε₂ of the transitions between bands has local peaks of 7.4 at 1.9 eV, 1.7 at 4.7 eV, 6.1 at 5.9 eV and 7.5 at 7.3 eV. For light polarised across c, the ε₂ of the transitions between bands is already over 1 at 0.3 eV, the lowest energy that is looked at, so no onset is given. But it falls under 1 higher up. Counting only energies below 5 eV, it stays there longest from 3.18 eV, and that stretch ends at 4.34 eV. A clear window, in which it stays under 1 just above the plasmon, is looked for only where the plasmon lies under 5 eV.", "At 633 nm, by axis, ε is 1.1 + 3.9i across c and 1.5 + 15i along c. Depending on the polarisation, it reflects 22% across c and 47% along c, a contrast of 25 points.", "Between 0.5 and 5 eV, a small sphere of it in water absorbs with its most prominent peak at 1.42 eV, where its cross-section for each volume is 43 μm² per μm³ and ε is −3.6 + 2.4i for the polarisation that absorbs most. The sphere's plasmon needs ε₁ near −3.5 and a small ε₂.", "From 0.3 eV, the lowest energy that is looked at, to 1.49 eV the crystal is hyperbolic: ε₁ is negative for one polarisation and positive for another, and in both larger in size than ε₂. The loss matters least at 0.92 eV, where ε is −18 + 3.5i across c and 13 + 0.61i along c. Its upper end is set by the negative ε₁, and just beyond it ε is −2.6 + 2.6i across c."]}, "run_times": {"this_property": ["r²SCAN+rVV10 single point with independent-particle optics (5 atoms, 400 k-points, 91 bands, k·p interpolation between the k-points): 1.8 min on 4 vCPUs (Intel Xeon)."]}}